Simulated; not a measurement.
{"formula": "ZrCr2", "space_group": "I4_1/amd", "property": "surface energy and work function", "of": {"face": "(1 0 1)", "termination": "half a plane of Cr, with Zr at 0.53 Å beneath it as cut"}, "method": {"name": "r²SCAN on a slab", "program": "dft", "known_error": "In our r²SCAN tests on four faces of Fe and Ni, work functions were 0.25 to 1.0 eV too low, and Fe's mean surface energy matched measurement; other magnets' are untested."}, "notes": ["The slab was started in the crystal's magnetic order, and no other was tried at the face.", "The surface stress is rough: in our test on one face of a metal, it went from 0.8 to 1.9 N/m with the mesh and the thickness.", "The moments are sizes, for each element's outermost atoms, however deep those lie. Each is within a sphere whose radius is about 0.4 of its atom's shortest bond, so a change in that bond at the face changes the value by that alone.", "The cut leaves half of one plane on each side, and a face that ends in a whole plane can have very different values.", "The cut breaks 38.2 Zr–Cr (2.93 to 3.13 Å), 12.7 Cr–Cr (2.57 to 2.69 Å) and 12.7 Zr–Zr (3.20 Å) bonds per nm², for the two new faces together.", "The slab is bare and stoichiometric. A learned potential (PET-OMat) chose its cut and starting positions, from which r²SCAN relaxed it. A reconstruction may have been missed, and no other thickness was tried.", "The remaining notes are on the crystal's structure and ground state.", "r²SCAN puts the magnetic metals Cr, Fe and Co too low in energy beside many of their compounds, so one that has been made can seem unstable, most of all where that element is among its competing phases.", "r²SCAN can give a metal moments that are too large, or that the real one lacks, and can choose the wrong order.", "r²SCAN's large moments on Cr made several metals' volumes over 5% too large in our tests."], "caution": "The crystal's structure or ground state is in some doubt; see the notes after the results.", "structure": {"origin_choice": 2, "cell": {"a": 5.372, "c": 6.942}, "sites": [["Zr", "4a", 0, 0.75, 0.125], ["Cr", "8d", 0, 0, 0.5]], "relaxed_in": "r²SCAN", "starting_structure": "a measured one from the Crystallography Open Database", "slab": {"atoms": 36, "thickness_A": 12.7, "surface_cell": {"a": 5.37, "b": 8.78, "gamma": 90.0}}}, "values": {"surface_energy_J_per_m2": 2.21, "work_function_eV": 3.15, "tensile_surface_stress_averaged_over_directions_N_per_m": 0.4, "outer_atoms_move_out_from_slab_middle_A": {"Cr": -0.01}, "moment_within_spheres_of_topmost_atoms_μB": {"Cr": 3.52}, "their_moment_within_spheres_in_the_crystal_μB": {"Cr": 2.65}}, "ground_state": {"method": "r²SCAN", "program": "dft", "energy_above_hull_meV_per_atom": 119, "magnetic_order": "antiferromagnetic"}, "notes_on_the_results": {"notes": ["Another cut of this face gives 2.03 J/m², as the mean of its two sides.", "The remaining notes are on the crystal's structure and ground state.", "Its volume ends 7% larger than in the measured structure from which it began, which is beyond the usual error.", "The crystal's relaxation began in space group Fd-3m with 6 atoms in the primitive cell, and didn't keep that symmetry."]}, "run_times": {"this_property": ["The learned potential PET-OMat, first guess at the structure, which DFT may not use (6 atoms): 8 s on 4 vCPUs (AMD EPYC).", "The learned potential PET-OMat, screening and relaxations of candidate slabs, 4 runs (at most 96 atoms): from 31 s (1 face) to 2.0 min (12 faces) on 16 vCPUs (Intel Xeon), summing to 3.7 min.", "r²SCAN relaxation in a fixed cell, 6 runs (spin-polarised, cell with vacuum, 6 steps): from 49 s (18 atoms, 49 k-points) to 2.5 min (36 atoms, 28 k-points) on 16 vCPUs (AMD EPYC), summing to 12 min.", "r²SCAN single point, 12 runs (spin-polarised): from 29 s (6 atoms, 1,936 k-points) to 4.8 min (18 atoms, 121 k-points, cell with vacuum) on 16 vCPUs (AMD EPYC), summing to 21 min.", "Together these used 9.8 vCPU-hours.", "These runs were for 6 cuts of its faces together."]}}